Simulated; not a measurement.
{"title": "I• taking H from (*Ge)₃GeH, on Ge(111), with one H on each top Ge atom", "sort": "abstraction by a radical", "process": "chemical etching, by neutral molecules or atoms in a vacuum, with no ions, light or solvent", "equation": "(*Ge)₃GeH + I(g) → (*Ge)₃Ge• + HI(g)", "notation": "A star marks an atom that is bound to the rest of the solid, a dot a dangling bond, and (g) one molecule or atom in the gas.", "surface": "Ge(111), with one H on each top Ge atom.", "molecules": ["I, iodine atom"], "series": [{"series": "A radical takes an atom from the surface (the surface: Ge(111), with one H on each top Ge atom; the site: 1; the bond: to H; the atom's end groups: H; the atom's bonds to the solid: 3)", "what_changes": "the etchant", "here": "I"}, {"series": "A radical takes an atom from the surface (the etchant: I; the atom's end groups: H; the atom's bonds to the solid: 3; the kind of bond: an end group's)", "what_changes": "the surface and its site", "here": "Ge(111), with one H on each top Ge atom; site 1; (*Ge)₃GeH; bond to H"}], "method": {"slab": "The slab was cut from the bulk crystal, with 3 bilayers and an H-capped back. The lowest bilayer and its H are held. For this record DFT relaxed all but the 27 held atoms of the slab's 72 (Ge₅₄H₁₈), in a periodic cell of 12.00 by 12.00 Å at 120° (1.25 nm²) that is 27.5 Å high. The cell's sides and the held atoms' places were set beforehand, with our DFT code, another plane-wave PAW code.", "dft": "Plane-wave PAW DFT in VASP 6.6.1, with a cutoff of 500 eV, a 2×2 mesh of k-points shifted from Γ by 0.5 and 0.5 of a step, Gaussian smearing of 0.01 eV and a dipole correction. Each gas is one molecule in a box, at the same cutoff. The PAW datasets are VASP's Ge_GW, Ge_d, H_GW and I, whose projectors are applied in real space on slabs. Of an element's two, the one with the d shell as valence is for its atoms in the bonds that the search named, those that leave, those bound to N, O or F before the step, and a gas's. Structures were converged on r²SCAN+rVV10's own forces, to 0.03 eV/Å unless a doubt says otherwise, by our optimiser, in which a learned potential only chooses the next point. Each energy is then a single point from a fresh start, with its total moment held at a whole number. Where a closed shell on a slab had orbitals that polarise easily, or a narrow gap, a start with opposed moments was tried too, and a triplet if that won, if the gap was narrow or, in r²SCAN+rVV10, if one atom had filled and empty levels close together. A molecule with a small gap was tried at other total moments. Other methods began from r²SCAN+rVV10's moments, and on a slab kept an open shell's total. The lowest state is given, and that search can miss a lower one. The values in HSE06-D3(BJ), rev-vdW-DF2 and RPBE are such single points on r²SCAN+rVV10's structures, and not those methods' own minima or saddles. RPBE has no dispersion term, so can put a state that dispersion binds, as it does a large adsorbed molecule, far too high. Short launches in RPBE start each run, seed its spins, and print the charges of r²SCAN+rVV10's orbitals, which they then hold still. Their energies and forces, of which VASP can warn, aren't used. HSE06's exact exchange is on VASP's coarser grid (PRECFOCK = Fast), which by an estimate puts about 1% of such cases off by 0.02 to 0.05 eV, or over 10% of a small value.", "search": "Paths were searched with the potential PET-MAD (PET-MAD-S 1.6, learned from r²SCAN without spin), with D3(BJ) added. From 1 choice of reacting atoms it relaxed 100 poses with the bonds half made, tried to climb from 6 of them to saddles, and drove the bonds from 10 other starts, and found 12 paths, repeats included. 2 of the lowest paths were then tried in DFT. The record gives one that runs downhill from the gas if there is one, and otherwise the lowest, preferring those without side reactions. A lower path, or another reaction altogether, may exist. Any barrier between the gas and the path's start wasn't searched for in DFT. Beside those counts, a second search from 26 new starts, with another learned potential, offered DFT no further path. The lowest product was also sought by a second search, from new starts.", "zero_point_terms": "They are harmonic, from the vibrations of 6 atoms at and around the reacting bonds, with all the others held. DFT's are from central differences of 0.03 Å, which soften the turning of an X–H, so that a free H₂'s or HF's reads up to about 200i cm⁻¹. "}, "known_errors": ["For five abstractions of H from silanes and germane by H or Br atoms in the gas, whose measured activation energies are 0.03 to 0.22 eV, r²SCAN+rVV10 and HSE06-D3(BJ) gave no barrier, and CCSD(T) on r²SCAN+rVV10's paths was 67% too low, so all missed our mark. These checks, and any counts of repeated searches, are from calculations in our DFT code, another code. The quickest 26 of 28 steps that were searched afresh in both codes had the same sort of outcome, though in one a search found only a part of the path. Their r²SCAN+rVV10 barriers and other energies differed by a mean 0.018 eV (under 2%), and by at most 0.05 eV but for two reaction energies (0.13 and 0.28 eV), whose searches probably found different products. The other 2 weren't compared.", "In a random 44 steps with a whole barrier, a harder search from another seed moved that by a mean 0.04 eV (3%), and lowered no highest saddle by over 0.05 eV, but in two it found only a barrier 0.3 or 0.5 eV (5 or 48%) higher. Of eight with a partial or stray path, it lowered one by 1.05 eV (75% of those barriers' mean). Of 11 with no barrier, it gave a saddle in one. ", "Energies are electronic ones, extrapolated to no smearing, with no zero-point, thermal or entropy terms and no spin–orbit coupling. They hold for this slab and coverage, and the slab's size wasn't varied for this case."], "doubts": ["Semilocal DFT spreads an unpaired electron too widely, which usually lowers a radical's barriers, and can remove them.", "Spin–orbit coupling is left out. It lowers a free halogen atom more than a bound one, so energies from the gas are too low, slightly for Cl and most for I.", "Some of these results are doubtful; see the notes after them."], "reacting_bonds": {"mechanism_searched": "The radical takes H from Ge, and leaves with it.", "site_and_mechanism": "directly", "bonds_to_form": ["I73–H64"], "bonds_to_break": ["Ge46–H64"]}, "outcome": "No saddle was found. The atoms were dragged into the product's bonding, and fell out of it when they were let go. So as far as it was followed, the step needs only the rise to the products apart. The rest of the way to the gas wasn't calculated. In the adsorbed complex I73 is partly bonded to H65, at 1.89 Å. That counts as adsorption, since Ge47–H65 only stretches from 1.55 to 1.74 Å.", "values": [{"quantity": "rise with no saddle", "definition": "The energy of the products apart less that of the adsorbed complex. r²SCAN+rVV10 found no saddle on the way. The other methods didn't test for one.", "eV": {"r²SCAN+rVV10": 0.42, "HSE06-D3(BJ)": 0.47, "rev-vdW-DF2": 0.46, "RPBE": 0.14}}, {"quantity": "adsorption energy", "definition": "The energy of the adsorbed complex less that of the reactants apart. It's negative where the gas binds, before it reacts. Only places near the reacting sites were searched.", "eV": {"r²SCAN+rVV10": -0.67, "HSE06-D3(BJ)": -0.72, "rev-vdW-DF2": -0.81, "RPBE": -0.49}}, {"quantity": "reaction energy", "definition": "The energy of the products apart less that of the reactants apart. It's negative where the step releases energy. The surface after was relaxed from this path's end, and may not be in its lowest form.", "eV": {"r²SCAN+rVV10": -0.25, "HSE06-D3(BJ)": -0.25, "rev-vdW-DF2": -0.36, "RPBE": -0.36}}], "notes": ["A separate search over sites and conformers found no product of this equation alone that lies more than 0.05 eV below this path's.", "HSE06-D3(BJ)'s values, and any that build on them, are less sure for the adsorbed complex, where r²SCAN+rVV10's gap is under 0.3 eV, since exact exchange on so few k-points can open a false gap."], "states": {"about": "All of these are r²SCAN+rVV10's, unless a key names another method. An atom's number is its place in the cell, and a bonded neighbour is any atom within about 1.3 times the sum of the covalent radii, which at a saddle can be a mere contact. Energies count from the surface before the step, with any arriving gas far away. Stiff vibrations are the harmonic ones above 1300 cm⁻¹, of the atoms around the reacting bonds alone. An atom's moment is that within its Voronoi cell. A slab's gap and edges are those of the whole thin slab at its k-points, surface states and underside included, so they aren't the material's own. Those points omit Γ, so they can overstate even the slab's gap, and serve only to compare states. Where a molecule has no bound empty level, its LUMO is a state of its box. The dipole is the whole cell's, and is positive where its positive end is on top. Bader's charges are left out where their basins were doubtful, and on a slab with covalent bonds between like atoms, where their signs can mislead. Hirshfeld's are on another scale, and are usually several times smaller. ", "in_order": [{"state": "the surface before the step", "is": "a minimum", "lengths_Å": {"Ge46–H64": 1.54}, "stiff_vibrations_per_cm": [2037], "bonded_neighbours_Å": {"Ge46": "H64 1.54, Ge40 2.44, Ge39 2.44, Ge37 2.44", "H64": "Ge46 1.54"}, "hirshfeld_charges_e": {"Ge46": 0.05, "H64": -0.06}, "gap_eV": {"r²SCAN+rVV10": 1.49, "HSE06-D3(BJ)": 1.82}, "band_edges_from_the_vacuum_eV": {"r²SCAN+rVV10": {"highest_filled": -4.69, "lowest_empty": -3.2}, "HSE06-D3(BJ)": {"highest_filled": -4.87, "lowest_empty": -3.05}}, "dipole_e_Å": 0.0}, {"state": "the arriving gas", "is": "an atom of I", "bonded_neighbours_Å": {"I73": "none"}, "hirshfeld_charges_e": {"I73": 0.0}, "moments_muB": {"molecule": 1.0, "I73": 1.0}}, {"state": "the adsorbed complex", "is": "a minimum off the path, the lowest that was found with the gas whole, which may lie at another site", "energy_eV": -0.67, "lengths_Å": {"I73–H65": 1.89, "I73–Ge47": 3.62}, "stiff_vibrations_per_cm": [2055], "bonded_neighbours_Å": {"Ge47": "H65 1.74, Ge41 2.43, Ge37 2.43, Ge38 2.44", "H65": "Ge47 1.74, I73 1.89", "I73": "H65 1.89"}, "hirshfeld_charges_e": {"Ge47": 0.05, "H65": -0.05, "I73": -0.12}, "moments_muB": {"cell": 1.0, "I73": 0.4, "Ge47": 0.2, "H65": 0.16}, "gap_eV": {"r²SCAN+rVV10": 0.26, "HSE06-D3(BJ)": 0.59}, "dipole_e_Å": -0.4, "other_bonds_since_the_reactants": "H65–I73 formed"}, {"state": "the path's start", "is": "a minimum", "energy_eV": -0.66, "lengths_Å": {"I73–H64": 1.9, "Ge46–H64": 1.72}}, {"state": "the path's end", "is": "no minimum, but the point to which the atoms were dragged", "energy_eV": -0.38, "lengths_Å": {"I73–H64": 1.62, "Ge46–H64": 3.21}}, {"state": "the surface after the step", "is": "a minimum", "bonded_neighbours_Å": {"Ge46": "Ge39 2.44, Ge40 2.44, Ge37 2.44"}, "hirshfeld_charges_e": {"Ge46": 0.01}, "moments_muB": {"cell": 1.0, "Ge46": 0.6}, "gap_eV": {"r²SCAN+rVV10": 0.55, "HSE06-D3(BJ)": 0.89}, "band_edges_from_the_vacuum_eV": {"r²SCAN+rVV10": {"highest_filled": -4.71, "lowest_empty": -4.16}, "HSE06-D3(BJ)": {"highest_filled": -4.88, "lowest_empty": -3.99}}, "dipole_e_Å": -0.03}, {"state": "the leaving gas", "is": "a molecule of HI", "lengths_Å": {"I73–H64": 1.61}, "stiff_vibrations_per_cm": [2344], "bonded_neighbours_Å": {"H64": "I73 1.61", "I73": "H64 1.61"}, "hirshfeld_charges_e": {"H64": 0.04, "I73": -0.04}, "homo_lumo_gap_eV": {"r²SCAN+rVV10": 5.61, "HSE06-D3(BJ)": 6.2}}]}, "structures": {"about": "Positions in Å of the reacting groups and the atoms that hold them, with the vacuum along +z. The minima and saddles are r²SCAN+rVV10's. The slab is periodic in its plane, so two bonded atoms may be printed a cell apart.", "the path's start": "Ge37 1.98 8.10 14.06; Ge39 4.00 4.60 14.05; Ge40 6.02 8.09 14.05; Ge46 4.00 6.93 14.75; H64 4.09 6.84 16.46; I73 4.48 6.47 18.29", "the surface after the step": "Ge37 2.01 8.08 14.08; Ge39 4.00 4.62 14.08; Ge40 6.00 8.08 14.08; Ge46 4.01 6.92 14.89"}, "notes_on_the_results": {"doubts": ["Another proposed path, which might be lower, came to nothing in DFT. It reacted in another way first."]}, "run_times": ["search for the step's paths with the learned potential PET-MAD and D3(BJ) (73 atoms): 649 s on 16 vCPUs (Intel Xeon).", "starts for a second search with the learned potential PET-MAD and D3(BJ) (73 atoms): 109 s on 8 vCPUs (AMD EPYC).", "searches for saddles and their ends with a learned potential, and not DFT (73 atoms): 12 s on one shared H100.", "search for the lowest product with the learned potential PET-MAD and D3(BJ) (73 atoms): 51 s on 16 vCPUs (Intel Xeon).", "first guesses at the step's saddles with the learned potential PET-MAD and D3(BJ) (73 atoms): 73 s on 16 vCPUs (AMD EPYC).", "relaxations with a learned potential, and not DFT (71 atoms): 3 s on one shared H100.", "checks of the proposed structures with the learned potential PET-MAD and D3(BJ) (73 atoms): 21 s on 8 vCPUs (Intel Xeon).", "single points of a molecule or a capped cluster in HSE06-D3(BJ), ωB97M-V, r²SCAN+rVV10, in a triple-zeta basis, in PySCF, 2 runs (1 to 2 atoms): 13 to 17 s each on 8 vCPUs (AMD EPYC, Intel Xeon)."]}